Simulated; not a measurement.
{"formula": "WNi6Rh2", "space_group": "C2/m", "property": "magnetic ground state among collinear orders", "method": {"name": "r²SCAN", "program": "our DFT code", "known_error": "On metals of V to Ni other than oxides and halides in our tests, it told rightly whether a magnet has a net moment or is an antiferromagnet in 82 of 96, made strong magnets' net moments 14% too large on average, and gave moments to 13 of 22 that have no magnetic order. Its competing phases and elements may have used any of our builds. Put on one zero, their energies agreed within 0.13 meV per atom in nine of ten, but about one magnetic run in fifty ended in another state."}, "notes": ["The moments are spins alone, and a site's is that within a sphere whose radius is about 0.4 of its atom's shortest bond.", "A label such as Ni1 counts that element's sites, in the structure's order.", "The values with spin–orbit coupling rest on a further run, with no atom moved and the spins started along c. All the others leave it out.", "Moments that are too large can reverse the polarisation's sign, as they do in iron.", "In our tests r²SCAN made most magnetic metals' net moments too large, a few by over half. A weak moment can be several times too large, and even a large one may not be real."], "caution": "Some of these results are doubtful; see the notes after them.", "structure": {"cell": {"a": 10.881, "b": 3.582, "c": 5.781, "beta": 108.5}, "sites": [["W", "2a", 0, 0, 0], ["Ni", "4i", 0.1185, 0, 0.6801], ["Ni", "4i", 0.226, 0, 0.3324], ["Ni", "4i", 0.3292, 0, 0.998], ["Rh", "4i", 0.4448, 0, 0.6694]], "relaxed_in": "r²SCAN", "starting_structure": "a calculated one from the Alexandria database"}, "values": {"magnetic_order": "ferromagnetic", "kind_of_order_is_decided_in_this_method": true, "net_moment_μB_per_formula_unit": 3.41, "magnetisation_T": 0.37, "site_moments_μB": {"W": -0.12, "Ni1": 0.58, "Ni2": 0.59, "Ni3": 0.57, "Rh": 0.22}, "spin_polarisation_at_fermi_level_percent": -39, "with_spin_orbit": {"sizes_of_spin_moments_μB": {"Ni": 0.56, "Rh": 0.21}, "net_spin_moment_μB_per_formula_unit": 3.29}, "without_it_on_the_same_k_points": {"sizes_of_spin_moments_μB": {"Ni": 0.56, "Rh": 0.21}, "net_spin_moment_μB_per_formula_unit": 3.3}, "list_of_orders": [{"order": "parallel spins", "energy_meV_per_magnetic_atom": 0}, {"order": "spins opposed in none of the Ni1–Ni3 pairs at 2.44 Å, none of the Ni3–Ni3 pairs at 2.49 Å, none of the Ni2–Ni2 pairs at 2.57 Å, all of the Ni1–Ni1 pairs at 2.75 Å and none of the Ni1–Ni2 pairs at 3.58 Å (no moment on Rh)", "energy_meV_per_magnetic_atom": 19.5}, {"order": "spins opposed in none of the Ni1–Ni3 pairs at 2.44 Å, none of the Ni3–Ni3 pairs at 2.49 Å, all of the Ni2–Ni2 pairs at 2.57 Å, none of the Ni1–Ni1 pairs at 2.75 Å and none of the Ni1–Ni2 pairs at 3.58 Å (0.5 μB on Ni and 0.1 μB on Rh)", "energy_meV_per_magnetic_atom": 20}, {"order": "spins opposed in all of the Ni1–Ni3 pairs at 2.44 Å, all of the Ni3–Ni3 pairs at 2.49 Å and none of the Ni1–Ni1 pairs at 2.75 Å (0.4 μB on only 2/3 of the Ni)", "energy_meV_per_magnetic_atom": 23}]}, "ground_state": {"method": "r²SCAN", "program": "our DFT code", "energy_above_hull_meV_per_atom": 64}, "repeats": [{"of": "relaxation and ground state", "report": ["VASP relaxed WNi₆Rh₂ again in r²SCAN, from our DFT code's structure but with its own starting spins, with VASP's own PAW files and energies of the elements. Our DFT code's values are in brackets.", "It has space group C2/m, with a = 10.896 Å (10.881 Å), b = 3.579 Å (3.582 Å), c = 5.776 Å (5.781 Å), β = 108.52° (108.50°), and no atom shifted by more than 0.002 Å within the cell.", "Formation energy: −0.037 eV per atom (−0.037).", "Volume: 11.87 Å³ per atom (11.87).", "Gap: 0.00 eV (0.00).", "Net moment: 3.48 μB per formula unit (3.41).", "Largest site moment: 0.60 μB (0.59).", "Magnetism: ferromagnetic, with a net moment of 3.48 μB per formula unit (μ₀M = 0.380 T). The moments within atomic spheres, whose radii are about 0.4 of each atom's shortest bond and so grow with it, are W −0.12, Ni1 0.59, Ni2 0.60, Ni3 0.58, Rh 0.23 μB.", "This is the lowest state found from 41 collinear starts. On the structure relaxed from parallel spins, rougher runs with fewer k-points give the states these energies in meV per Ni, by the share of pairs that are opposed: parallel, 0; none of Ni1–Ni3 at 2.44 Å, none of Ni3–Ni3 at 2.49 Å, all of Ni2–Ni2 at 2.57 Å, none of Ni1–Ni1 at 2.75 Å and none of Ni1–Ni2 at 3.57 Å (0.5 μB on Ni and 0.1 μB on Rh), +21; none of Ni1–Ni3 at 2.44 Å, none of Ni3–Ni3 at 2.49 Å, none of Ni2–Ni2 at 2.57 Å, all of Ni1–Ni1 at 2.75 Å and none of Ni1–Ni2 at 3.57 Å (no moment on Rh), +22; all of Ni1–Ni3 at 2.44 Å, all of Ni3–Ni3 at 2.49 Å and none of Ni1–Ni1 at 2.75 Å (0.5 μB on only 2/3 of the Ni), +24. With each relaxed and with the full k-points, the best other state lies 19.3 meV per Ni higher. The list leaves out further states, from +22 up."], "run_times": {"this_calculation": ["VASP, r²SCAN single point, 2 runs (9 atoms, light settings): 5.8 min (50 k-points, spin-polarised) and 10 min (225 k-points) on 4 vCPUs (AMD EPYC).", "VASP, r²SCAN single point, 49 runs (spin-polarised): from 4.7 min (9 atoms, 225 k-points, light settings) to 3.1 h (18 atoms, 144 k-points, light settings) on 16 vCPUs, summing to 27 h.", "VASP, r²SCAN single point, 2 runs (18 atoms, 288 k-points, spin-polarised): 32 to 34 min each on 32 vCPUs (AMD EPYC).", "The learned potential PET-OMat, finite-difference Hessian to precondition DFT's relaxation, 7 runs: from 8 s to 12 s (both of those: 9 atoms) on 4 vCPUs, summing to 67 s.", "VASP, r²SCAN relaxation, 3 runs (9 atoms, 200 k-points, spin-polarised, 2 steps): 13 to 20 min each on 16 vCPUs, summing to 52 min.", "VASP, r²SCAN relaxation, 4 runs (spin-polarised): from 17 min (9 atoms, 480 k-points, 2 steps) to 76 min (18 atoms, 108 k-points, 6 steps) on 32 vCPUs, summing to 2.9 h.", "VASP, r²SCAN single point with band energies (9 atoms, 576 k-points, bands at 335 k-points, spin-polarised): 23 min on 32 vCPUs (AMD EPYC).", "Together these used 581 vCPU-hours."]}}], "notes_on_the_results": {"notes": ["By their coarse meshes of k-points, the list's energies can be several meV off.", "The polarisation is averaged over about 0.1 eV, and is negative since it favours the minority spin.", "This is the lowest state found from 41 collinear starts. The list's distances and energies, per Ni, are from rougher runs with fewer k-points, on the structure relaxed from parallel spins. With the two compared states relaxed and with the full k-points, the best other state (spins opposed in none of the Ni1–Ni3 pairs at 2.44 Å, none of Ni3–Ni3 at 2.49 Å, all of Ni2–Ni2 at 2.57 Å, none of Ni1–Ni1 at 2.75 Å and none of Ni1–Ni2 at 3.58 Å) lies 19.1 meV per Ni higher. The list leaves out further states, from +22 up."]}}